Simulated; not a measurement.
{"series": "Core levels after adsorption of Mo(NMe2)4 on the metals, nitrides and oxides that meet in selective deposition", "what_changes": "the surface", "about": "These values are gathered from the members' own records, and the series may have further members that aren't given here. A pair of members is compared in the methods that have both. The methods disagree on it if two put it in opposite orders, each by more than any stated margin, and it's otherwise too close to tell if one is within that margin. Signs are counted likewise. A percentage is null where the mean size is within the margin. Agreement between methods doesn't show that they're right.", "quantities": [{"quantity": "Mo 3d5/2 binding energy from the Fermi level, in eV", "methods_and_checks": ["Plane-wave PAW DFT in VASP 6.6.1, as the difference of total energies with and without a core hole, corrected on a surface for the hole's periodic images. Each functional takes the same structure, which r²SCAN+rVV10 in our DFT code relaxed, mostly from a learned potential's proposal. Each element's binding energies are tied to one measured line, so the functionals' agreement on their size shows little, and it's their changes between members that test them. The runs have a frozen core, and on our test molecules r²SCAN's 2p shifts of Al, Si, P and S were on average 6 to 7% larger than all-electron PySCF's, by up to 0.6 eV, and some metals' were off by as large a share or more. A small shift whose initial- and final-state parts nearly cancel can be off by a larger one. A member with unlike atoms of an element gives the sort that its note names. Unless the quantity names an element, that atom can be of another element from one member to the next, as the one that binds comes first. Outside metals each face has its own zero, its vacuum level, so a change of binding energy between faces includes that of their potentials, and spectra wouldn't show it as it stands. Members can differ in their site and coverage, and their own records have the known errors."], "members": [{"member": "bare Ru(0001)", "note": "3d5/2 of Mo in Mo(NMe2)4, bonded to 4 N, and to 3 Ru of the surface; its sort is unchecked against measurements", "r²SCAN": 228.82, "RPBE": 228.72, "PBEsol": 228.7}, {"member": "Ru(0001), with a quarter layer of O in hcp hollows (2×2)", "note": "3d5/2 of Mo in Mo(NMe2)4, bonded to 4 N, and to O and Ru of the surface; its own record has a doubt; its sort is unchecked against measurements", "r²SCAN": 229.0, "RPBE": 228.88, "PBEsol": 228.88}, {"member": "bare Mo(110)", "note": "3d5/2 of Mo in Mo(NMe2)4, bonded to 4 N, and to 3 Mo of the surface; its own record has a doubt; its sort is unchecked against measurements", "r²SCAN": 228.25, "RPBE": 228.21, "PBEsol": 228.22}], "agreement": {"margin": 0.1, "all methods": {"on_each_member's_sign": {"agree": 3, "disagree": 0}, "on_each_pair's_order": {"agree": 3, "disagree": 0}}, "RPBE against r²SCAN": {"on_each_member's_sign": {"agree": 3, "disagree": 0}, "on_each_pair's_order": {"agree": 3, "disagree": 0}, "mean_difference": -0.0867, "mean_absolute_difference_as_percent_of_the_mean_size": 0.0, "mean_absolute_difference_in_changes_between_members_as_percent_of_their_mean_size": 10.7}, "PBEsol against r²SCAN": {"on_each_member's_sign": {"agree": 3, "disagree": 0}, "on_each_pair's_order": {"agree": 3, "disagree": 0}, "mean_difference": -0.09, "mean_absolute_difference_as_percent_of_the_mean_size": 0.0, "mean_absolute_difference_in_changes_between_members_as_percent_of_their_mean_size": 12.0}}}, {"quantity": "shift from free Mo(NMe2)4's Mo bonded to 4 N, in eV", "methods_and_checks": ["Plane-wave PAW DFT in VASP 6.6.1, as the difference of total energies with and without a core hole, corrected on a surface for the hole's periodic images. Each functional takes the same structure, which r²SCAN+rVV10 in our DFT code relaxed, mostly from a learned potential's proposal. Each element's binding energies are tied to one measured line, so the functionals' agreement on their size shows little, and it's their changes between members that test them. The runs have a frozen core, and on our test molecules r²SCAN's 2p shifts of Al, Si, P and S were on average 6 to 7% larger than all-electron PySCF's, by up to 0.6 eV, and some metals' were off by as large a share or more. A small shift whose initial- and final-state parts nearly cancel can be off by a larger one. A member with unlike atoms of an element gives the sort that its note names. Unless the quantity names an element, that atom can be of another element from one member to the next, as the one that binds comes first. Outside metals each face has its own zero, its vacuum level, so a change of binding energy between faces includes that of their potentials, and spectra wouldn't show it as it stands. Members can differ in their site and coverage, and their own records have the known errors."], "members": [{"member": "bare Ru(0001)", "note": "3d5/2 of Mo in Mo(NMe2)4, bonded to 4 N, and to 3 Ru of the surface; counted from free Mo(NMe2)4's Mo bonded to 4 N; its sort is unchecked against measurements", "r²SCAN": 0.37, "RPBE": 0.26, "PBEsol": 0.6}, {"member": "Ru(0001), with a quarter layer of O in hcp hollows (2×2)", "note": "3d5/2 of Mo in Mo(NMe2)4, bonded to 4 N, and to O and Ru of the surface; counted from free Mo(NMe2)4's Mo bonded to 4 N; its own record has a doubt; its sort is unchecked against measurements", "r²SCAN": 0.72, "RPBE": 0.58, "PBEsol": 0.9}, {"member": "bare Mo(110)", "note": "3d5/2 of Mo in Mo(NMe2)4, bonded to 4 N, and to 3 Mo of the surface; counted from free Mo(NMe2)4's Mo bonded to 4 N; its own record has a doubt; its sort is unchecked against measurements", "r²SCAN": -0.61, "RPBE": -0.67, "PBEsol": -0.31}, {"member": "amorphous SiO₂ with 4.1 OH per nm²", "note": "3d5/2 of Mo in Mo(NMe2)4 (which has no bond to the surface), bonded to 4 N; counted from free Mo(NMe2)4's Mo bonded to 4 N; its sort is unchecked against measurements", "r²SCAN": 0.68, "HSE06": 0.69, "PBEsol": 0.64}, {"member": "α-cristobalite SiO₂(101) with 4.9 single silanols per nm²", "note": "3d5/2 of Mo in Mo(NMe2)4 (which has no bond to the surface), bonded to 4 N; counted from free Mo(NMe2)4's Mo bonded to 4 N; its sort is unchecked against measurements", "r²SCAN": 0.22, "HSE06": 0.22, "PBEsol": 0.19}], "agreement": {"margin": 0.1, "all methods": {"on_each_member's_sign": {"agree": 5, "disagree": 0}, "on_each_pair's_order": {"agree": 8, "disagree": 0, "too_close_to_tell": 2}}, "PBEsol against r²SCAN": {"on_each_member's_sign": {"agree": 5, "disagree": 0}, "on_each_pair's_order": {"agree": 8, "disagree": 0, "too_close_to_tell": 2}, "mean_difference": 0.128, "mean_absolute_difference_as_percent_of_the_mean_size": 30.0, "mean_absolute_difference_in_changes_between_members_as_percent_of_their_mean_size": 30.1}, "RPBE against r²SCAN": {"on_each_member's_sign": {"agree": 3, "disagree": 0}, "on_each_pair's_order": {"agree": 3, "disagree": 0}, "mean_difference": -0.103, "mean_absolute_difference_as_percent_of_the_mean_size": 18.2, "mean_absolute_difference_in_changes_between_members_as_percent_of_their_mean_size": 6.0}, "HSE06 against r²SCAN": {"on_each_member's_sign": {"agree": 2, "disagree": 0}, "on_each_pair's_order": {"agree": 1, "disagree": 0}, "mean_difference": 0.005, "mean_absolute_difference_as_percent_of_the_mean_size": 1.1, "mean_absolute_difference_in_changes_between_members_as_percent_of_their_mean_size": 2.2}}}, {"quantity": "N 1s binding energy from the Fermi level, in eV", "methods_and_checks": ["Plane-wave PAW DFT in VASP 6.6.1, as the difference of total energies with and without a core hole, corrected on a surface for the hole's periodic images. Each functional takes the same structure, which r²SCAN+rVV10 in our DFT code relaxed, mostly from a learned potential's proposal. Each element's binding energies are tied to one measured line, so the functionals' agreement on their size shows little, and it's their changes between members that test them. The runs have a frozen core, and on our test molecules r²SCAN's 2p shifts of Al, Si, P and S were on average 6 to 7% larger than all-electron PySCF's, by up to 0.6 eV, and some metals' were off by as large a share or more. A small shift whose initial- and final-state parts nearly cancel can be off by a larger one. A member with unlike atoms of an element gives the sort that its note names. Unless the quantity names an element, that atom can be of another element from one member to the next, as the one that binds comes first. Outside metals each face has its own zero, its vacuum level, so a change of binding energy between faces includes that of their potentials, and spectra wouldn't show it as it stands. Members can differ in their site and coverage, and their own records have the known errors."], "members": [{"member": "bare Ru(0001)", "note": "1s of N in Mo(NMe2)4, bonded to 2 C and Mo, and to Ru of the surface; its sort is unchecked against measurements", "r²SCAN": 398.98, "RPBE": 399.0, "PBEsol": 399.15}, {"member": "Ru(0001), with a quarter layer of O in hcp hollows (2×2)", "note": "1s of N in Mo(NMe2)4, bonded to 2 C and Mo, and to Ru of the surface; its own record has a doubt; its sort is unchecked against measurements", "r²SCAN": 397.79, "RPBE": 397.87, "PBEsol": 398.06}, {"member": "bare Mo(110)", "note": "1s of N in Mo(NMe2)4, bonded to 2 C and Mo, and to Mo of the surface; its own record has a doubt; its sort is unchecked against measurements", "r²SCAN": 398.47, "RPBE": 398.5, "PBEsol": 398.67}], "agreement": {"margin": 0.1, "all methods": {"on_each_member's_sign": {"agree": 3, "disagree": 0}, "on_each_pair's_order": {"agree": 3, "disagree": 0}}, "RPBE against r²SCAN": {"on_each_member's_sign": {"agree": 3, "disagree": 0}, "on_each_pair's_order": {"agree": 3, "disagree": 0}, "mean_difference": 0.0433, "mean_absolute_difference_as_percent_of_the_mean_size": 0.0, "mean_absolute_difference_in_changes_between_members_as_percent_of_their_mean_size": 5.0}, "PBEsol against r²SCAN": {"on_each_member's_sign": {"agree": 3, "disagree": 0}, "on_each_pair's_order": {"agree": 3, "disagree": 0}, "mean_difference": 0.213, "mean_absolute_difference_as_percent_of_the_mean_size": 0.1, "mean_absolute_difference_in_changes_between_members_as_percent_of_their_mean_size": 8.4}}}, {"quantity": "shift from free Mo(NMe2)4's N bonded to 2 C and Mo, in eV", "methods_and_checks": ["Plane-wave PAW DFT in VASP 6.6.1, as the difference of total energies with and without a core hole, corrected on a surface for the hole's periodic images. Each functional takes the same structure, which r²SCAN+rVV10 in our DFT code relaxed, mostly from a learned potential's proposal. Each element's binding energies are tied to one measured line, so the functionals' agreement on their size shows little, and it's their changes between members that test them. The runs have a frozen core, and on our test molecules r²SCAN's 2p shifts of Al, Si, P and S were on average 6 to 7% larger than all-electron PySCF's, by up to 0.6 eV, and some metals' were off by as large a share or more. A small shift whose initial- and final-state parts nearly cancel can be off by a larger one. A member with unlike atoms of an element gives the sort that its note names. Unless the quantity names an element, that atom can be of another element from one member to the next, as the one that binds comes first. Outside metals each face has its own zero, its vacuum level, so a change of binding energy between faces includes that of their potentials, and spectra wouldn't show it as it stands. Members can differ in their site and coverage, and their own records have the known errors."], "members": [{"member": "bare Ru(0001)", "note": "1s of N in Mo(NMe2)4, bonded to 2 C and Mo, and to Ru of the surface; counted from free Mo(NMe2)4's N bonded to 2 C and Mo; its sort is unchecked against measurements", "r²SCAN": 0.96, "RPBE": 0.84, "PBEsol": 1.06}, {"member": "Ru(0001), with a quarter layer of O in hcp hollows (2×2)", "note": "1s of N in Mo(NMe2)4, bonded to 2 C and Mo, and to Ru of the surface; counted from free Mo(NMe2)4's N bonded to 2 C and Mo; its own record has a doubt; its sort is unchecked against measurements", "r²SCAN": -0.07, "RPBE": -0.14, "PBEsol": 0.11}, {"member": "bare Mo(110)", "note": "1s of N in Mo(NMe2)4, bonded to 2 C and Mo, and to Mo of the surface; counted from free Mo(NMe2)4's N bonded to 2 C and Mo; its own record has a doubt; its sort is unchecked against measurements", "r²SCAN": 0.03, "RPBE": -0.09, "PBEsol": 0.15}, {"member": "amorphous SiO₂ with 4.1 OH per nm²", "note": "1s of N in Mo(NMe2)4 (which has no bond to the surface), bonded to 2 C and Mo; counted from free Mo(NMe2)4's N bonded to 2 C and Mo; its sort is unchecked against measurements", "r²SCAN": 0.58, "HSE06": 0.55, "PBEsol": 0.55}, {"member": "α-cristobalite SiO₂(101) with 4.9 single silanols per nm²", "note": "1s of N in Mo(NMe2)4 (which has no bond to the surface), bonded to 2 C and Mo; counted from free Mo(NMe2)4's N bonded to 2 C and Mo; its sort is unchecked against measurements", "r²SCAN": 0.08, "HSE06": 0.04, "PBEsol": 0.05}], "agreement": {"margin": 0.1, "all methods": {"on_each_member's_sign": {"agree": 2, "disagree": 1, "too_close_to_tell": 2}, "on_each_pair's_order": {"agree": 7, "disagree": 0, "too_close_to_tell": 3}}, "PBEsol against r²SCAN": {"on_each_member's_sign": {"agree": 2, "disagree": 0, "too_close_to_tell": 3}, "on_each_pair's_order": {"agree": 7, "disagree": 0, "too_close_to_tell": 3}, "mean_difference": 0.068, "mean_absolute_difference_as_percent_of_the_mean_size": 26.7, "mean_absolute_difference_in_changes_between_members_as_percent_of_their_mean_size": 21.8}, "RPBE against r²SCAN": {"on_each_member's_sign": {"agree": 1, "disagree": 0, "too_close_to_tell": 2}, "on_each_pair's_order": {"agree": 2, "disagree": 0, "too_close_to_tell": 1}, "mean_difference": -0.103, "mean_absolute_difference_as_percent_of_the_mean_size": 29.2, "mean_absolute_difference_in_changes_between_members_as_percent_of_their_mean_size": 4.9}, "HSE06 against r²SCAN": {"on_each_member's_sign": {"agree": 1, "disagree": 0, "too_close_to_tell": 1}, "on_each_pair's_order": {"agree": 1, "disagree": 0}, "mean_difference": -0.035, "mean_absolute_difference_as_percent_of_the_mean_size": 10.6, "mean_absolute_difference_in_changes_between_members_as_percent_of_their_mean_size": 2.0}}}, {"quantity": "C 1s binding energy from the Fermi level, in eV", "methods_and_checks": ["Plane-wave PAW DFT in VASP 6.6.1, as the difference of total energies with and without a core hole, corrected on a surface for the hole's periodic images. Each functional takes the same structure, which r²SCAN+rVV10 in our DFT code relaxed, mostly from a learned potential's proposal. Each element's binding energies are tied to one measured line, so the functionals' agreement on their size shows little, and it's their changes between members that test them. The runs have a frozen core, and on our test molecules r²SCAN's 2p shifts of Al, Si, P and S were on average 6 to 7% larger than all-electron PySCF's, by up to 0.6 eV, and some metals' were off by as large a share or more. A small shift whose initial- and final-state parts nearly cancel can be off by a larger one. A member with unlike atoms of an element gives the sort that its note names. Unless the quantity names an element, that atom can be of another element from one member to the next, as the one that binds comes first. Outside metals each face has its own zero, its vacuum level, so a change of binding energy between faces includes that of their potentials, and spectra wouldn't show it as it stands. Members can differ in their site and coverage, and their own records have the known errors."], "members": [{"member": "bare Ru(0001)", "note": "1s of C in Mo(NMe2)4, bonded to 3 H and N; its sort is unchecked against measurements", "r²SCAN": 285.53, "RPBE": 285.46, "PBEsol": 285.42}, {"member": "Ru(0001), with a quarter layer of O in hcp hollows (2×2)", "note": "1s of C in Mo(NMe2)4, bonded to 3 H and N; its own record has a doubt; its sort is unchecked against measurements", "r²SCAN": 284.92, "RPBE": 284.93, "PBEsol": 284.9}, {"member": "bare Mo(110)", "note": "1s of C in Mo(NMe2)4, bonded to 3 H and N; the mean of 7 at 285.37 and 1 at 286.44 in r²SCAN; its own record has a doubt; its sort is unchecked against measurements. With a hole in every cell the work function is under 2 eV, so the species probably draws too many electrons.", "r²SCAN": 285.5, "RPBE": 285.43, "PBEsol": 285.41}], "agreement": {"margin": 0.1, "all methods": {"on_each_member's_sign": {"agree": 3, "disagree": 0}, "on_each_pair's_order": {"agree": 2, "disagree": 0, "too_close_to_tell": 1}}, "RPBE against r²SCAN": {"on_each_member's_sign": {"agree": 3, "disagree": 0}, "on_each_pair's_order": {"agree": 2, "disagree": 0, "too_close_to_tell": 1}, "mean_difference": -0.0433, "mean_absolute_difference_as_percent_of_the_mean_size": 0.0, "mean_absolute_difference_in_changes_between_members_as_percent_of_their_mean_size": 13.1}, "PBEsol against r²SCAN": {"on_each_member's_sign": {"agree": 3, "disagree": 0}, "on_each_pair's_order": {"agree": 2, "disagree": 0, "too_close_to_tell": 1}, "mean_difference": -0.0733, "mean_absolute_difference_as_percent_of_the_mean_size": 0.0, "mean_absolute_difference_in_changes_between_members_as_percent_of_their_mean_size": 14.8}}}, {"quantity": "shift from free Mo(NMe2)4's C bonded to 3 H and N, in eV", "methods_and_checks": ["Plane-wave PAW DFT in VASP 6.6.1, as the difference of total energies with and without a core hole, corrected on a surface for the hole's periodic images. Each functional takes the same structure, which r²SCAN+rVV10 in our DFT code relaxed, mostly from a learned potential's proposal. Each element's binding energies are tied to one measured line, so the functionals' agreement on their size shows little, and it's their changes between members that test them. The runs have a frozen core, and on our test molecules r²SCAN's 2p shifts of Al, Si, P and S were on average 6 to 7% larger than all-electron PySCF's, by up to 0.6 eV, and some metals' were off by as large a share or more. A small shift whose initial- and final-state parts nearly cancel can be off by a larger one. A member with unlike atoms of an element gives the sort that its note names. Unless the quantity names an element, that atom can be of another element from one member to the next, as the one that binds comes first. Outside metals each face has its own zero, its vacuum level, so a change of binding energy between faces includes that of their potentials, and spectra wouldn't show it as it stands. Members can differ in their site and coverage, and their own records have the known errors."], "members": [{"member": "bare Ru(0001)", "note": "1s of C in Mo(NMe2)4, bonded to 3 H and N; counted from free Mo(NMe2)4's C bonded to 3 H and N; its sort is unchecked against measurements", "r²SCAN": 0.01, "RPBE": -0.16, "PBEsol": 0.05}, {"member": "Ru(0001), with a quarter layer of O in hcp hollows (2×2)", "note": "1s of C in Mo(NMe2)4, bonded to 3 H and N; counted from free Mo(NMe2)4's C bonded to 3 H and N; its own record has a doubt; its sort is unchecked against measurements", "r²SCAN": -0.45, "RPBE": -0.54, "PBEsol": -0.34}, {"member": "bare Mo(110)", "note": "1s of C in Mo(NMe2)4, bonded to 3 H and N; the mean of 7 at -0.57 and 1 at 0.50 in r²SCAN; counted from free Mo(NMe2)4's C bonded to 3 H and N; its own record has a doubt; its sort is unchecked against measurements. With a hole in every cell the work function is under 2 eV, so the species probably draws too many electrons.", "r²SCAN": -0.44, "RPBE": -0.62, "PBEsol": -0.4}, {"member": "amorphous SiO₂ with 4.1 OH per nm²", "note": "1s of C in Mo(NMe2)4 (which has no bond to the surface), bonded to 3 H and N; counted from free Mo(NMe2)4's C bonded to 3 H and N; its sort is unchecked against measurements", "r²SCAN": 0.3, "HSE06": 0.3, "PBEsol": 0.23}, {"member": "α-cristobalite SiO₂(101) with 4.9 single silanols per nm²", "note": "1s of C in Mo(NMe2)4 (which has no bond to the surface), bonded to 3 H and N; counted from free Mo(NMe2)4's C bonded to 3 H and N; its sort is unchecked against measurements", "r²SCAN": 0.09, "HSE06": 0.08, "PBEsol": 0.06}], "agreement": {"margin": 0.1, "all methods": {"on_each_member's_sign": {"agree": 3, "disagree": 0, "too_close_to_tell": 2}, "on_each_pair's_order": {"agree": 8, "disagree": 0, "too_close_to_tell": 2}}, "PBEsol against r²SCAN": {"on_each_member's_sign": {"agree": 3, "disagree": 0, "too_close_to_tell": 2}, "on_each_pair's_order": {"agree": 8, "disagree": 0, "too_close_to_tell": 2}, "mean_difference": 0.018, "mean_absolute_difference_as_percent_of_the_mean_size": 22.5, "mean_absolute_difference_in_changes_between_members_as_percent_of_their_mean_size": 21.2}, "RPBE against r²SCAN": {"on_each_member's_sign": {"agree": 2, "disagree": 0, "too_close_to_tell": 1}, "on_each_pair's_order": {"agree": 2, "disagree": 0, "too_close_to_tell": 1}, "mean_difference": -0.147, "mean_absolute_difference_as_percent_of_the_mean_size": 48.9, "mean_absolute_difference_in_changes_between_members_as_percent_of_their_mean_size": 19.6}, "HSE06 against r²SCAN": {"on_each_member's_sign": {"agree": 1, "disagree": 0, "too_close_to_tell": 1}, "on_each_pair's_order": {"agree": 1, "disagree": 0}, "mean_difference": -0.005, "mean_absolute_difference_as_percent_of_the_mean_size": 2.6, "mean_absolute_difference_in_changes_between_members_as_percent_of_their_mean_size": 4.8}}}, {"quantity": "shift from the substrate's own line, of a surface atom that the species has changed, in eV", "methods_and_checks": ["Plane-wave PAW DFT in VASP 6.6.1, as the difference of total energies with and without a core hole, corrected on a surface for the hole's periodic images. Each functional takes the same structure, which r²SCAN+rVV10 in our DFT code relaxed, mostly from a learned potential's proposal. Each element's binding energies are tied to one measured line, so the functionals' agreement on their size shows little, and it's their changes between members that test them. The runs have a frozen core, and on our test molecules r²SCAN's 2p shifts of Al, Si, P and S were on average 6 to 7% larger than all-electron PySCF's, by up to 0.6 eV, and some metals' were off by as large a share or more. A small shift whose initial- and final-state parts nearly cancel can be off by a larger one. A member with unlike atoms of an element gives the sort that its note names. Unless the quantity names an element, that atom can be of another element from one member to the next, as the one that binds comes first. Outside metals each face has its own zero, its vacuum level, so a change of binding energy between faces includes that of their potentials, and spectra wouldn't show it as it stands. Members can differ in their site and coverage, and their own records have the known errors."], "members": [{"member": "bare Ru(0001)", "note": "3d5/2 of surface Ru bonded to 9 Ru, and to N and Mo of the species; its sort is unchecked against measurements", "r²SCAN": -0.01, "RPBE": -0.02, "PBEsol": -0.01}, {"member": "Ru(0001), with a quarter layer of O in hcp hollows (2×2)", "note": "3d5/2 of surface Ru bonded to 9 Ru, and to N of the species; its own record has a doubt; its sort is unchecked against measurements", "r²SCAN": -0.32, "RPBE": -0.3, "PBEsol": -0.27}, {"member": "bare Mo(110)", "note": "3d5/2 of surface Mo bonded to 10 Mo, and to N and Mo of the species; its own record has a doubt; its sort is unchecked against measurements", "r²SCAN": -0.05, "RPBE": -0.07, "PBEsol": -0.07}], "agreement": {"margin": 0.1, "all methods": {"on_each_member's_sign": {"agree": 1, "disagree": 0, "too_close_to_tell": 2}, "on_each_pair's_order": {"agree": 2, "disagree": 0, "too_close_to_tell": 1}}, "RPBE against r²SCAN": {"on_each_member's_sign": {"agree": 1, "disagree": 0, "too_close_to_tell": 2}, "on_each_pair's_order": {"agree": 2, "disagree": 0, "too_close_to_tell": 1}, "mean_difference": -0.00333, "mean_absolute_difference_as_percent_of_the_mean_size": 13.2, "mean_absolute_difference_in_changes_between_members_as_percent_of_their_mean_size": 12.9}, "PBEsol against r²SCAN": {"on_each_member's_sign": {"agree": 1, "disagree": 0, "too_close_to_tell": 2}, "on_each_pair's_order": {"agree": 2, "disagree": 0, "too_close_to_tell": 1}, "mean_difference": 0.01, "mean_absolute_difference_as_percent_of_the_mean_size": 18.4, "mean_absolute_difference_in_changes_between_members_as_percent_of_their_mean_size": 22.6}}}, {"quantity": "Mo 3d5/2 binding energy from the clean face's vacuum level, in eV", "methods_and_checks": ["Plane-wave PAW DFT in VASP 6.6.1, as the difference of total energies with and without a core hole, corrected on a surface for the hole's periodic images. Each functional takes the same structure, which r²SCAN+rVV10 in our DFT code relaxed, mostly from a learned potential's proposal. Each element's binding energies are tied to one measured line, so the functionals' agreement on their size shows little, and it's their changes between members that test them. The runs have a frozen core, and on our test molecules r²SCAN's 2p shifts of Al, Si, P and S were on average 6 to 7% larger than all-electron PySCF's, by up to 0.6 eV, and some metals' were off by as large a share or more. A small shift whose initial- and final-state parts nearly cancel can be off by a larger one. A member with unlike atoms of an element gives the sort that its note names. Unless the quantity names an element, that atom can be of another element from one member to the next, as the one that binds comes first. Outside metals each face has its own zero, its vacuum level, so a change of binding energy between faces includes that of their potentials, and spectra wouldn't show it as it stands. Members can differ in their site and coverage, and their own records have the known errors."], "members": [{"member": "amorphous SiO₂ with 4.1 OH per nm²", "note": "3d5/2 of Mo in Mo(NMe2)4 (which has no bond to the surface), bonded to 4 N; its sort is unchecked against measurements", "r²SCAN": 234.18, "HSE06": 234.71, "PBEsol": 233.91}, {"member": "α-cristobalite SiO₂(101) with 4.9 single silanols per nm²", "note": "3d5/2 of Mo in Mo(NMe2)4 (which has no bond to the surface), bonded to 4 N; its sort is unchecked against measurements", "r²SCAN": 233.72, "HSE06": 234.25, "PBEsol": 233.47}], "agreement": {"margin": 0.1, "all methods": {"on_each_member's_sign": {"agree": 2, "disagree": 0}, "on_each_pair's_order": {"agree": 1, "disagree": 0}}, "HSE06 against r²SCAN": {"on_each_member's_sign": {"agree": 2, "disagree": 0}, "on_each_pair's_order": {"agree": 1, "disagree": 0}, "mean_difference": 0.53, "mean_absolute_difference_as_percent_of_the_mean_size": 0.2, "mean_absolute_difference_in_changes_between_members_as_percent_of_their_mean_size": 0.0}, "PBEsol against r²SCAN": {"on_each_member's_sign": {"agree": 2, "disagree": 0}, "on_each_pair's_order": {"agree": 1, "disagree": 0}, "mean_difference": -0.26, "mean_absolute_difference_as_percent_of_the_mean_size": 0.1, "mean_absolute_difference_in_changes_between_members_as_percent_of_their_mean_size": 4.3}}}, {"quantity": "N 1s binding energy from the clean face's vacuum level, in eV", "methods_and_checks": ["Plane-wave PAW DFT in VASP 6.6.1, as the difference of total energies with and without a core hole, corrected on a surface for the hole's periodic images. Each functional takes the same structure, which r²SCAN+rVV10 in our DFT code relaxed, mostly from a learned potential's proposal. Each element's binding energies are tied to one measured line, so the functionals' agreement on their size shows little, and it's their changes between members that test them. The runs have a frozen core, and on our test molecules r²SCAN's 2p shifts of Al, Si, P and S were on average 6 to 7% larger than all-electron PySCF's, by up to 0.6 eV, and some metals' were off by as large a share or more. A small shift whose initial- and final-state parts nearly cancel can be off by a larger one. A member with unlike atoms of an element gives the sort that its note names. Unless the quantity names an element, that atom can be of another element from one member to the next, as the one that binds comes first. Outside metals each face has its own zero, its vacuum level, so a change of binding energy between faces includes that of their potentials, and spectra wouldn't show it as it stands. Members can differ in their site and coverage, and their own records have the known errors."], "members": [{"member": "amorphous SiO₂ with 4.1 OH per nm²", "note": "1s of N in Mo(NMe2)4 (which has no bond to the surface), bonded to 2 C and Mo; its sort is unchecked against measurements", "r²SCAN": 403.65, "HSE06": 403.69, "PBEsol": 403.81}, {"member": "α-cristobalite SiO₂(101) with 4.9 single silanols per nm²", "note": "1s of N in Mo(NMe2)4 (which has no bond to the surface), bonded to 2 C and Mo; its sort is unchecked against measurements", "r²SCAN": 403.15, "HSE06": 403.18, "PBEsol": 403.31}], "agreement": {"margin": 0.1, "all methods": {"on_each_member's_sign": {"agree": 2, "disagree": 0}, "on_each_pair's_order": {"agree": 1, "disagree": 0}}, "HSE06 against r²SCAN": {"on_each_member's_sign": {"agree": 2, "disagree": 0}, "on_each_pair's_order": {"agree": 1, "disagree": 0}, "mean_difference": 0.035, "mean_absolute_difference_as_percent_of_the_mean_size": 0.0, "mean_absolute_difference_in_changes_between_members_as_percent_of_their_mean_size": 2.0}, "PBEsol against r²SCAN": {"on_each_member's_sign": {"agree": 2, "disagree": 0}, "on_each_pair's_order": {"agree": 1, "disagree": 0}, "mean_difference": 0.16, "mean_absolute_difference_as_percent_of_the_mean_size": 0.0, "mean_absolute_difference_in_changes_between_members_as_percent_of_their_mean_size": 0.0}}}, {"quantity": "C 1s binding energy from the clean face's vacuum level, in eV", "methods_and_checks": ["Plane-wave PAW DFT in VASP 6.6.1, as the difference of total energies with and without a core hole, corrected on a surface for the hole's periodic images. Each functional takes the same structure, which r²SCAN+rVV10 in our DFT code relaxed, mostly from a learned potential's proposal. Each element's binding energies are tied to one measured line, so the functionals' agreement on their size shows little, and it's their changes between members that test them. The runs have a frozen core, and on our test molecules r²SCAN's 2p shifts of Al, Si, P and S were on average 6 to 7% larger than all-electron PySCF's, by up to 0.6 eV, and some metals' were off by as large a share or more. A small shift whose initial- and final-state parts nearly cancel can be off by a larger one. A member with unlike atoms of an element gives the sort that its note names. Unless the quantity names an element, that atom can be of another element from one member to the next, as the one that binds comes first. Outside metals each face has its own zero, its vacuum level, so a change of binding energy between faces includes that of their potentials, and spectra wouldn't show it as it stands. Members can differ in their site and coverage, and their own records have the known errors."], "members": [{"member": "amorphous SiO₂ with 4.1 OH per nm²", "note": "1s of C in Mo(NMe2)4 (which has no bond to the surface), bonded to 3 H and N; its sort is unchecked against measurements", "r²SCAN": 290.87, "HSE06": 290.93, "PBEsol": 290.78}, {"member": "α-cristobalite SiO₂(101) with 4.9 single silanols per nm²", "note": "1s of C in Mo(NMe2)4 (which has no bond to the surface), bonded to 3 H and N; its sort is unchecked against measurements", "r²SCAN": 290.66, "HSE06": 290.72, "PBEsol": 290.6}], "agreement": {"margin": 0.1, "all methods": {"on_each_member's_sign": {"agree": 2, "disagree": 0}, "on_each_pair's_order": {"agree": 1, "disagree": 0}}, "HSE06 against r²SCAN": {"on_each_member's_sign": {"agree": 2, "disagree": 0}, "on_each_pair's_order": {"agree": 1, "disagree": 0}, "mean_difference": 0.06, "mean_absolute_difference_as_percent_of_the_mean_size": 0.0, "mean_absolute_difference_in_changes_between_members_as_percent_of_their_mean_size": 0.0}, "PBEsol against r²SCAN": {"on_each_member's_sign": {"agree": 2, "disagree": 0}, "on_each_pair's_order": {"agree": 1, "disagree": 0}, "mean_difference": -0.075, "mean_absolute_difference_as_percent_of_the_mean_size": 0.0, "mean_absolute_difference_in_changes_between_members_as_percent_of_their_mean_size": 14.3}}}]}